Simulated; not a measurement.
{"formula": "ScHf4Se8", "space_group": "R-3m", "property": "relaxed structure and formation energy", "method": {"name": "r²SCAN", "program": "dft", "known_error": "On compounds other than oxides and halides in our tests, it missed measured formation enthalpies by 0.06 eV per atom and volumes by 1.6% on average. Its competing phases and elements may have used any of our builds. Put on one zero, their energies agreed within 0.13 meV per atom in nine of ten, but about one magnetic run in fifty ended in another state."}, "notes": ["A learned potential took the relaxation's first steps, and DFT finished it. No distortion of lower symmetry was looked for, except any that an order of spins or orbitals brings, so the crystal may be unstable against one.", "The values with spin–orbit coupling rest on a further run, with no atom moved. All the others leave it out.", "The hull is built from a list of measured and predicted phases of these elements, in the same method. Most of those were relaxed by a learned potential and then loosely by DFT, which in a few left the potential's cell as it was.", "In our tests the cohesive energies of 22 transition metals missed by 0.4 eV per atom on average, and a compound carries its elements' errors in proportion.", "The states at the Fermi level are averaged over about 0.1 eV.", "A label such as Hf1 counts that element's sites, in the structure's order.", "The formation energy is relative to hcp Sc (ferromagnetic in r²SCAN, unlike the real metal; the moments lower that metal by about 40 meV per Sc atom), hcp Hf and trigonal Se.", "Our list of phases has no other structure of this formula, so none was compared."], "structure": {"cell": {"a": 7.476, "c": 19.068}, "sites": [["Sc", "3a", 0, 0, 0], ["Hf", "3b", 0, 0, 0.5], ["Hf", "9d", 0.5, 0, 0.5], ["Se", "6c", 0, 0, 0.2482], ["Se", "18h", 0.1642, 0.8358, 0.5846]], "relaxed_in": "r²SCAN", "before_relaxation": {"source": "a guess, made by putting other elements into another crystal's structure, and relaxing or resizing it with learned potentials", "space_group": "R-3m", "cell": {"a": 7.425, "c": 19.09}, "sites": [["Sc", "3a", 0, 0, 0], ["Hf", "3b", 0, 0, 0.5], ["Hf", "9d", 0.5, 0, 0.5], ["Se", "6c", 0, 0, 0.2487], ["Se", "18h", 0.1634, 0.8366, 0.5854]]}}, "values": {"formation_energy_eV_per_atom": -1.583, "energy_above_hull_meV_per_atom": 0, "cohesive_energy_eV_per_atom": 5.41, "band_gap_eV": 0.0, "states_at_fermi_level_per_eV_per_atom": 0.34, "unenhanced_sommerfeld_coefficient_mJ_per_K2_per_mol_of_atoms": 0.81, "density_g_per_cm3": 7.51, "volume_Å3_per_atom": 23.67, "magnetic_order": "none", "formation_energy_with_spin_orbit_eV_per_atom": -1.58, "band_gap_with_spin_orbit_eV": 0.0, "states_at_fermi_level_with_spin_orbit_per_eV_per_atom": 0.35, "dimensions_of_bonding": 3, "is_polar": false, "nearest_neighbours_Å": {"Hf–Se": 2.66, "Sc–Se": 2.69}, "neighbours": {"Sc": "6 Se at 2.69 Å [ScSe₆ octahedron]", "Hf1": "6 Se at 2.67 Å [HfSe₆ octahedron]", "Hf2": "6 Se (2 at 2.66 and 4 at 2.71 Å) [HfSe₆ octahedron]", "Se1": "3 Hf at 2.66 Å", "Se2": "3 Hf (1 at 2.67 and 2 at 2.71 Å) and 1 Sc at 2.69 Å"}, "shortest_distances_of_other_pairs_Å": {"Hf–Hf": 3.74, "Sc–Hf": 3.84}, "lowest_mixture_of_other_formulas": [{"formula": "HfSe2", "space_group": "P-3m1", "share_of_atoms": 0.577, "formation_energy_eV_per_atom": -1.554, "structure_is_from": "the Materials Project"}, {"formula": "HfSe", "space_group": "P-6m2", "share_of_atoms": 0.231, "formation_energy_eV_per_atom": -1.331, "structure_is_by_analogy": true}, {"formula": "Sc2Se3", "space_group": "Fddd", "share_of_atoms": 0.192, "formation_energy_eV_per_atom": -1.97, "structure_is_from": "the Materials Project"}], "energy_above_that_mixture_meV_per_atom": 0}, "notes_on_the_results": {"notes": ["Through its 6 Se, Sc shares edges with 6 Hf, and corners with 6 Hf. Through its 6 Se, Hf1 shares edges with 6 Hf, and corners with 6 Sc. Through its 6 Se, Hf2 shares edges with 2 Sc and 6 Hf.", "The relaxed crystal is itself among the listed phases, one built by analogy with a form of ScZr₄Se₈.", "No lower state came from starting with parallel or opposed spins."]}, "run_times": {"relaxation_and_ground_state": ["The learned potential PET-MAD, first guess at the structure, which DFT may not use (13 atoms): 11 s on 4 vCPUs (Intel Xeon).", "r²SCAN single point, 8 runs (13 atoms): from 12 s (128 k-points, light settings) to 43 s (7×7×7 k-mesh) on 4 vCPUs (AMD EPYC), summing to 3.2 min.", "r²SCAN single point, 4 runs (spin-polarised, light settings): from 15 s (13 atoms, 5×5×5 k-mesh) to 20 s (26 atoms, 64 k-points) on 16 vCPUs (AMD EPYC), summing to 70 s.", "r²SCAN relaxation (13 atoms, 5×5×5 k-mesh, 6 steps): 11 s on 16 vCPUs (AMD EPYC).", "r²SCAN single point with band energies (13 atoms, 162 k-points, bands at 101 k-points): 16 s on 16 vCPUs (AMD EPYC).", "r²SCAN single point with density of states (13 atoms, 4×4×4 k-mesh, 8×8×8 k-mesh for the density of states): 10 s on 16 vCPUs (AMD EPYC).", "r²SCAN+SOC single point with density of states (13 atoms, 4×4×4 k-mesh, 8×8×8 k-mesh for the density of states): 24 s on 16 vCPUs (AMD EPYC).", "Together these used 49 vCPU-minutes."]}}